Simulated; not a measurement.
{"formula": "CaAgSb", "space_group": "P6_3mc", "property": "Mössbauer parameters", "of": {"nucleus": "121Sb"}, "method": {"name": "r²SCAN+rVV10", "program": "dft", "known_error": "In our tests its isomer shifts missed 16 measured ones by 0.5 mm/s on average, and its quadrupole couplings missed 83 measured ones of various elements, three of them Sb's, by 10% in the median."}, "notes": ["The parameters are for atoms at rest. Velocities are for the γ ray of 37.13 keV. The coupling is eQVzz, for the ground level's tabulated quadrupole moment Q of −543 mb (Stone, IAEA, INDC(NDS)-0833, 2021).", "The isomer shift is against InSb, from the density at the nucleus by a straight line that is fitted to the measured shifts of 16 sites. In our tests that line put InSb itself at +0.47 mm/s, and not at zero. How well it ranks similar crystals hasn't been tested.", "Spin–orbit coupling is left out, which can move the gradients at and beside Sb. In our tests it moved some heavy elements' by next to nothing, and Bi's in Bi₂Se₃ by over half.", "The remaining notes are on the crystal's structure and ground state.", "With spin–orbit coupling a gap in r²SCAN+rVV10 is usually too narrow, so it needn't be nearer the real one than the gap without."], "caution": "The crystal's structure or ground state is in some doubt; see the notes after the results.", "values": {"sites": {"Sb": {"isomer_shift_mm_per_s": 1.52, "quadrupole_coupling_mm_per_s": 0.38, "Vzz_1e21_V_per_m2": -0.87, "asymmetry": 0, "Vzz_axis": "along c (towards a neighbouring Ag)"}}}, "structure": {"cell": {"a": 4.718, "c": 7.642}, "sites": [["Ca", "2a", 0, 0, 0], ["Ag", "2b", "1/3", "2/3", 0.1928], ["Sb", "2b", "1/3", "2/3", 0.7847]], "relaxed_in": "r²SCAN+rVV10", "starting_structure": "a calculated one from the Open Quantum Materials Database"}, "ground_state": {"method": "r²SCAN+rVV10", "program": "dft", "energy_above_hull_meV_per_atom": 6, "magnetic_order": "none"}, "notes_on_the_results": {"notes": ["By Löwdin's projections, Sb's valence shell holds 1.60 s and 4.21 p electrons, of which the p orbital along the axis of Vzz holds 1.41 electrons, and the two across it 1.40 each on average. These counts move charge from anions to cations, so they compare only between sites with like neighbours, and to about 0.03 electron. In our tests an imbalance of under 0.2 electron followed the gradient poorly. In a few test crystals an s electron was worth about −19 mm/s of shift, and a p electron +1.", "The remaining notes are on the crystal's structure and ground state.", "The crystal lies 6 meV per atom above another structure of this formula, one built by analogy with a form of CaAgAs, in space group P-62m.", "In r²SCAN+rVV10, a gap as narrow as this crystal's is often half the real one, or less."]}, "run_times": {"this_property": ["r²SCAN+rVV10 single point with electric field gradients (6 atoms, 320 k-points): 12 s on 4 vCPUs (AMD EPYC).", "r²SCAN+rVV10 single point (6 atoms, 320 k-points): 14 s on 4 vCPUs (AMD EPYC).", "Together these used 1.7 vCPU-minutes."]}}